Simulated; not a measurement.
{"formula": "C15H16N2O3S", "space_group": "P-1", "property": "electric field gradients and quadrupole couplings", "method": {"name": "r²SCAN+rVV10", "program": "dft", "known_error": "In our tests on 74 crystals, 83 quadrupole couplings of various elements lay typically 10% from the measured ones, and within 25% four times in five, though small ones can be far off."}, "notes": ["The gradients are for atoms at rest. Vzz is the tensor's principal value of largest size. A coupling is the size of eQVzz/h, for the isotope's tabulated quadrupole moment Q (Stone, IAEA, INDC(NDS)-0833, 2021). A site's number counts its element's sites in the structure's order.", "Our tests had no ²H, and no ¹⁴N in a molecule. Where water or a CH₃, NH₃ or NH₄ group turns, a measured coupling is an average, and can be far smaller.", "The remaining notes are on the crystal's structure and ground state.", "In a crystal of molecules, the gap in r²SCAN+rVV10 was typically 35 to 45% narrower than by G₀W₀ in our tests."], "structure": {"cell": {"a": 7.979, "b": 8.202, "c": 12.876, "alpha": 70.69, "beta": 77.22, "gamma": 61.92}, "sites": [["C", "2i", 0.0414, 0.4844, 0.2277], ["C", "2i", 0.0695, 0.3572, 0.1698], ["C", "2i", 0.1294, 0.6071, 0.1864], ["C", "2i", 0.1862, 0.3504, 0.071], ["C", "2i", 0.2434, 0.6035, 0.0876], ["C", "2i", 0.2713, 0.4773, 0.029], ["C", "2i", 0.2648, 0.052, 0.4183], ["C", "2i", 0.3123, 0.0231, 0.8893], ["C", "2i", 0.3015, 0.7955, 0.598], ["C", "2i", 0.3265, 0.1686, 0.9286], ["C", "2i", 0.3294, 0.4319, 0.4723], ["C", "2i", 0.3794, 0.8639, 0.4944], ["C", "2i", 0.411, 0.4993, 0.3703], ["C", "2i", 0.4052, 0.6165, 0.6657], ["C", "2i", 0.4341, 0.2514, 0.538], ["H", "2i", 0.0478, 0.5116, 0.6954], ["H", "2i", 0.0035, 0.2593, 0.2013], ["H", "2i", 0.139, 0.1335, 0.0588], ["H", "2i", 0.1513, 0.1485, 0.464], ["H", "2i", 0.1583, 0.8848, 0.6261], ["H", "2i", 0.1944, -0.0118, 0.9309], ["H", "2i", 0.186, 0.5205, 0.5], ["H", "2i", 0.1998, 0.0289, 0.3613], ["H", "2i", 0.3122, 0.6989, 0.0568], ["H", "2i", 0.2944, 0.0788, 0.8009], ["H", "2i", 0.3583, 0.4759, 0.952], ["H", "2i", 0.3439, 0.5633, 0.7459], ["H", "2i", 0.354, 0.1227, 0.3688], ["H", "2i", 0.3682, 0.1994, 0.6167], ["H", "2i", 0.4017, 0.7329, 0.2406], ["H", "2i", 0.4462, 0.8933, 0.9002], ["O", "2i", 0.0286, 0.2478, 0.6472], ["O", "2i", 0.0738, 0.9486, 0.1822], ["O", "2i", 0.4391, 0.2389, 0.8823], ["N", "2i", 0.2083, 0.2163, 0.0186], ["N", "2i", 0.3151, 0.6883, 0.303], ["S", "2i", 0.1069, 0.7641, 0.2599]], "relaxed_in": "r²SCAN+rVV10", "starting_structure": "a measured one from the Crystallography Open Database"}, "values": {"sites": {"C1": {"Vzz_1e21_V_per_m2": 3.21, "asymmetry": 0.17}, "C2": {"Vzz_1e21_V_per_m2": 2.35, "asymmetry": 0.25}, "C3": {"Vzz_1e21_V_per_m2": -1.94, "asymmetry": 0.22}, "C4": {"Vzz_1e21_V_per_m2": -3.1, "asymmetry": 0.31}, "C5": {"Vzz_1e21_V_per_m2": 3.16, "asymmetry": 0.12}, "C6": {"Vzz_1e21_V_per_m2": 2.52, "asymmetry": 0.42}, "C7": {"Vzz_1e21_V_per_m2": 0.68, "asymmetry": 0.47}, "C8": {"Vzz_1e21_V_per_m2": 0.94, "asymmetry": 0.18}, "C9": {"Vzz_1e21_V_per_m2": 2.72, "asymmetry": 0.16}, "C10": {"Vzz_1e21_V_per_m2": 3.65, "asymmetry": 0.64}, "C11": {"Vzz_1e21_V_per_m2": 2.59, "asymmetry": 0.23}, "C12": {"Vzz_1e21_V_per_m2": 2.91, "asymmetry": 0.27}, "C13": {"Vzz_1e21_V_per_m2": -3.0, "asymmetry": 0.31}, "C14": {"Vzz_1e21_V_per_m2": 2.31, "asymmetry": 0.33}, "C15": {"Vzz_1e21_V_per_m2": 2.75, "asymmetry": 0.15}, "H1": {"Vzz_1e21_V_per_m2": 2.85, "asymmetry": 0.05, "isotope": "2H", "quadrupole_coupling_size_MHz": 0.197, "highest_NQR_line_MHz": 0.15}, "H2": {"Vzz_1e21_V_per_m2": 2.81, "asymmetry": 0.08, "isotope": "2H", "quadrupole_coupling_size_MHz": 0.194, "highest_NQR_line_MHz": 0.15}, "H3": {"Vzz_1e21_V_per_m2": 3.28, "asymmetry": 0.22, "isotope": "2H", "quadrupole_coupling_size_MHz": 0.226, "highest_NQR_line_MHz": 0.182}, "H4": {"Vzz_1e21_V_per_m2": 2.78, "asymmetry": 0.04, "isotope": "2H", "quadrupole_coupling_size_MHz": 0.192, "highest_NQR_line_MHz": 0.146}, "H5": {"Vzz_1e21_V_per_m2": 2.88, "asymmetry": 0.07, "isotope": "2H", "quadrupole_coupling_size_MHz": 0.199, "highest_NQR_line_MHz": 0.153}, "H6": {"Vzz_1e21_V_per_m2": 2.81, "asymmetry": 0.05, "isotope": "2H", "quadrupole_coupling_size_MHz": 0.194, "highest_NQR_line_MHz": 0.148}, "H7": {"Vzz_1e21_V_per_m2": 2.9, "asymmetry": 0.07, "isotope": "2H", "quadrupole_coupling_size_MHz": 0.2, "highest_NQR_line_MHz": 0.154}, "H8": {"Vzz_1e21_V_per_m2": 2.78, "asymmetry": 0.02, "isotope": "2H", "quadrupole_coupling_size_MHz": 0.192, "highest_NQR_line_MHz": 0.145}, "H9": {"Vzz_1e21_V_per_m2": 2.83, "asymmetry": 0.06, "isotope": "2H", "quadrupole_coupling_size_MHz": 0.195, "highest_NQR_line_MHz": 0.15}, "H10": {"Vzz_1e21_V_per_m2": 2.78, "asymmetry": 0.03, "isotope": "2H", "quadrupole_coupling_size_MHz": 0.192, "highest_NQR_line_MHz": 0.146}, "H11": {"Vzz_1e21_V_per_m2": 2.91, "asymmetry": 0.05, "isotope": "2H", "quadrupole_coupling_size_MHz": 0.201, "highest_NQR_line_MHz": 0.153}, "H12": {"Vzz_1e21_V_per_m2": 2.87, "asymmetry": 0.08, "isotope": "2H", "quadrupole_coupling_size_MHz": 0.198, "highest_NQR_line_MHz": 0.153}, "H13": {"Vzz_1e21_V_per_m2": 2.79, "asymmetry": 0.04, "isotope": "2H", "quadrupole_coupling_size_MHz": 0.193, "highest_NQR_line_MHz": 0.146}, "H14": {"Vzz_1e21_V_per_m2": 2.91, "asymmetry": 0.07, "isotope": "2H", "quadrupole_coupling_size_MHz": 0.201, "highest_NQR_line_MHz": 0.154}, "H15": {"Vzz_1e21_V_per_m2": 2.9, "asymmetry": 0.21, "isotope": "2H", "quadrupole_coupling_size_MHz": 0.201, "highest_NQR_line_MHz": 0.161}, "H16": {"Vzz_1e21_V_per_m2": 2.8, "asymmetry": 0.04, "isotope": "2H", "quadrupole_coupling_size_MHz": 0.193, "highest_NQR_line_MHz": 0.147}, "O1": {"Vzz_1e21_V_per_m2": 11.4, "asymmetry": 0.21, "isotope": "17O", "quadrupole_coupling_size_MHz": 7.04, "highest_NQR_line_MHz": 2.09}, "O2": {"Vzz_1e21_V_per_m2": 12.5, "asymmetry": 0.12, "isotope": "17O", "quadrupole_coupling_size_MHz": 7.72, "highest_NQR_line_MHz": 2.31}, "O3": {"Vzz_1e21_V_per_m2": -15.0, "asymmetry": 0.27, "isotope": "17O", "quadrupole_coupling_size_MHz": 9.31, "highest_NQR_line_MHz": 2.75}, "N1": {"Vzz_1e21_V_per_m2": -6.62, "asymmetry": 0.37, "Vzz_axis": "at 88° to the line to its nearest atom, an H", "isotope": "14N", "quadrupole_coupling_size_MHz": 3.27, "highest_NQR_line_MHz": 2.76}, "N2": {"Vzz_1e21_V_per_m2": -9.43, "asymmetry": 0.4, "Vzz_axis": "at 70° to the line to its nearest atom, an H", "isotope": "14N", "quadrupole_coupling_size_MHz": 4.66, "highest_NQR_line_MHz": 3.97}, "S": {"Vzz_1e21_V_per_m2": 3.21, "asymmetry": 0.41, "isotope": "33S", "quadrupole_coupling_size_MHz": 5.38, "highest_NQR_line_MHz": 2.77}}}, "ground_state": {"method": "r²SCAN+rVV10", "program": "dft", "energy_above_hull_meV_per_atom": 187, "magnetic_order": "none"}, "notes_on_the_results": {"notes": ["By Löwdin's projections, N1's p orbital along the axis of Vzz holds 1.57 electrons, and the two across it 1.24 each on average; N2's p orbital along the axis of Vzz holds 1.72 electrons, and the two across it 1.25 each on average. These counts move charge from anions to cations, so they compare only between sites with like neighbours, and to about 0.03 electron. In our tests such counts followed large changes of a gradient, but not always those of about 10%.", "The remaining notes are on the crystal's structure and ground state.", "Its volume ends 6% smaller than in the measured structure from which it began. The calculation leaves out thermal and zero-point expansion."]}, "run_times": {"this_property": ["r²SCAN+rVV10 single point with electric field gradients (74 atoms, 75 k-points): 24 s on 16 vCPUs (AMD EPYC).", "r²SCAN+rVV10 single point (74 atoms, 75 k-points): 55 s on 16 vCPUs (AMD EPYC).", "Together these used 21 vCPU-minutes."]}}